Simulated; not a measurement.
{"formula": "Li3WRh4", "space_group": "I4/mmm", "property": "relaxed structure and formation energy", "method": {"name": "r²SCAN", "program": "dft", "known_error": "On alloys and other crystals with few anions or none in our tests, it missed measured formation enthalpies by 0.05 eV per atom and volumes by 1.5% on average. Its competing phases and elements may have used any of our builds. Put on one zero, their energies agreed within 0.13 meV per atom in nine of ten, but about one magnetic run in fifty ended in another state."}, "notes": ["A learned potential took the relaxation's first steps, and DFT finished it. No distortion of lower symmetry was looked for, except any that an order of spins or orbitals brings, so the crystal may be unstable against one.", "The values with spin–orbit coupling rest on a further run, with no atom moved. All the others leave it out.", "The hull is built from a list of measured and predicted phases of these elements, in the same method. Most of those were relaxed by a learned potential and then loosely by DFT, which in a few left the potential's cell as it was.", "In our tests the cohesive energies of 22 transition metals missed by 0.4 eV per atom on average, and a compound carries its elements' errors in proportion.", "The states at the Fermi level are averaged over about 0.1 eV.", "A label such as Li1 counts that element's sites, in the structure's order.", "The formation energy is relative to bcc Li, bcc W and fcc Rh.", "Our list of phases has no other structure of this formula, so none was compared."], "structure": {"cell": {"a": 4.2, "c": 11.591}, "sites": [["Li", "2a", 0, 0, 0], ["Li", "4e", 0, 0, 0.2462], ["W", "2b", 0, 0, 0.5], ["Rh", "8g", 0, 0.5, 0.1271]], "relaxed_in": "r²SCAN", "before_relaxation": {"source": "a guess, made by putting other elements into another crystal's structure, and relaxing or resizing it with learned potentials", "space_group": "I4/mmm", "cell": {"a": 4.209, "c": 11.735}, "sites": [["Li", "2a", 0, 0, 0], ["Li", "4e", 0, 0, 0.245], ["W", "2b", 0, 0, 0.5], ["Rh", "8g", 0, 0.5, 0.1243]]}}, "values": {"formation_energy_eV_per_atom": -0.223, "energy_above_hull_meV_per_atom": 0, "cohesive_energy_eV_per_atom": 4.53, "band_gap_eV": 0.0, "states_at_fermi_level_per_eV_per_atom": 0.33, "unenhanced_sommerfeld_coefficient_mJ_per_K2_per_mol_of_atoms": 0.78, "density_g_per_cm3": 10.01, "volume_Å3_per_atom": 12.78, "magnetic_order": "none", "formation_energy_with_spin_orbit_eV_per_atom": -0.219, "band_gap_with_spin_orbit_eV": 0.0, "states_at_fermi_level_with_spin_orbit_per_eV_per_atom": 0.34, "dimensions_of_bonding": 3, "is_polar": false, "nearest_neighbours_Å": {"Li–Rh": 2.51, "W–Rh": 2.57}, "neighbours": {"Li1": "8 Rh at 2.57 Å, 2 Li at 2.85 Å and 4 W at 2.97 Å", "Li2": "8 Rh (4 at 2.51 and 4 at 2.56 Å), 5 Li (1 at 2.85 and 4 at 2.97 Å) and 1 W at 2.94 Å", "W": "8 Rh at 2.57 Å and 6 Li (2 at 2.94 and 4 at 2.97 Å)", "Rh": "6 Li (2 at 2.51, 2 at 2.56 and 2 at 2.57 Å), 2 W at 2.57 Å and 6 Rh (1 at 2.85, 1 at 2.95 and 4 at 2.97 Å)"}, "lowest_mixture_of_other_formulas": [{"formula": "Li3Rh2", "space_group": "P4_132", "share_of_atoms": 0.625, "formation_energy_eV_per_atom": -0.186, "structure_is_from": "our own calculations"}, {"formula": "WRh2", "space_group": "Pnma", "share_of_atoms": 0.375, "formation_energy_eV_per_atom": -0.264, "structure_is_from": "Alexandria"}], "energy_above_that_mixture_meV_per_atom": -8}, "notes_on_the_results": {"notes": ["The relaxed crystal is itself among the listed phases, one built by analogy with a form of Li₃NpRh₄.", "No lower state came from starting with parallel spins."]}, "run_times": {"relaxation_and_ground_state": ["The learned potential PET-MAD, first guess at the structure, which DFT may not use (8 atoms): 21 s on 4 vCPUs (AMD EPYC).", "r²SCAN single point, 5 runs (8 atoms): from 7 s (288 k-points, light settings) to 13 s (288 k-points, spin-polarised, light settings) on 4 vCPUs (Intel Xeon), summing to 54 s.", "r²SCAN relaxation (8 atoms, 400 k-points, 7 steps): 18 s on 4 vCPUs (Intel Xeon).", "r²SCAN single point with band energies (8 atoms, 512 k-points, bands at 187 k-points): 19 s on 4 vCPUs (Intel Xeon).", "r²SCAN single point with density of states (8 atoms, 243 k-points, 1,944-point k-mesh for the density of states): 19 s on 4 vCPUs (Intel Xeon).", "r²SCAN+SOC single point with density of states (8 atoms, 243 k-points, 1,944-point k-mesh for the density of states): 19 s on 16 vCPUs (Intel Xeon).", "Together these used 14 vCPU-minutes."]}}